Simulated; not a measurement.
{"formula": "ErPdSb", "space_group": "F-43m", "property": "Bader charges", "method": {"name": "r²SCAN, with Bader's analysis of the density", "program": "our DFT code", "known_error": "In our tests on ten compounds of lanthanides with 4f in the core, our DFT code's charge on the lanthanide was 0.03 to 0.08 e higher than VASP's, and no other element's differed by more."}, "notes": ["A Bader charge is not an oxidation state: in a salt it's usually smaller, and in an alloy it also counts how the atoms share the space.", "Our own script averages the atoms' charges, and gives any maximum of the density on a bond between two like atoms of a non-metal or metalloid to those atoms.", "The values leave out spin–orbit coupling.", "The remaining notes are on the crystal's structure and ground state.", "Er is calculated as trivalent, with its 4f electrons held in the core, so their moment and levels are left out. Its PAW file is pslibrary's, regenerated with an added f projector that was set by agreement with VASP.", "The ground state's values with spin–orbit coupling are our DFT code's without it, plus the changes that VASP finds in r²SCAN, since our DFT code can't add it with our PAW files that hold 4f electrons in the core."], "caution": "The crystal's structure or ground state is in some doubt; see the notes after the results.", "values": {"mean_charges_e": {"Er": 1.67, "Pd": -1.04, "Sb": -0.63}, "mean_basin_volumes_Å3": {"Er": 16.3, "Pd": 22.3, "Sb": 30.6}}, "structure": {"cell": {"a": 6.518}, "sites": [["Er", "4a", 0, 0, 0], ["Pd", "4c", 0.25, 0.25, 0.25], ["Sb", "4b", 0.5, 0.5, 0.5]], "relaxed_in": "r²SCAN", "starting_structure": "a calculated one from the Materials Project"}, "ground_state": {"method": "r²SCAN", "program": "our DFT code", "energy_above_hull_meV_per_atom": 0, "magnetic_order_without_4f_moments": "none"}, "notes_on_the_results": {"notes": ["The remaining notes are on the crystal's structure and ground state.", "Without spin–orbit coupling, a narrow gap in r²SCAN of a compound of Sb, Te, Hg or Tl can be too wide as well as too narrow."]}, "run_times": {"this_property": ["Our DFT code, r²SCAN single point with Bader charges (3 atoms, 8×8×8 k-mesh): 6 s on 4 vCPUs (AMD EPYC)."]}}